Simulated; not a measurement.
{"formula": "BaNi2P4", "space_group": "Immm", "property": "plasma frequency and Fermi velocity", "method": {"name": "r²SCAN", "program": "The DFT code and BoltzTraP2 26.3.1", "known_error": "In our tests on 28 metals, its plasma frequencies missed the measured ones by 13% in the median and were mostly too high, most of all in the magnets Fe and FeSn, at 1.7 and 2.6 times the measured."}, "notes": ["BoltzTraP2 interpolated the bands from 280 irreducible k-points. The sums over the Fermi surface are at 300 K, without spin–orbit coupling. The plasma frequency is Drude's, unscreened. All electrons are taken to have one mean free path λ, which isn't calculated. Correlations that make electrons heavier are left out."], "values": {"plasma_frequency_eV": 3.46, "rms_fermi_velocity_1e5_m_per_s": 5.45, "resistivity_times_mean_free_path_1e-16_ohm_m2": 23.2, "lowest_plasma_frequency_eV": 3.07, "highest_plasma_frequency_eV": 4.06, "resistivity_times_mean_free_path_along_best_axis_1e-16_ohm_m2": 17.0, "resistivity_times_mean_free_path_along_worst_axis_1e-16_ohm_m2": 29.3}, "structure": {"cell": {"a": 5.805, "b": 6.389, "c": 6.623}, "sites": [["Ba", "2a", 0, 0, 0], ["Ni", "4f", 0.2301, 0.5, 0], ["P", "4h", 0, 0.2495, 0.5], ["P", "4j", 0.5, 0, 0.239]], "relaxed_in": "r²SCAN", "starting_structure": "a calculated one from the Materials Project"}, "ground_state": {"method": "r²SCAN", "program": "dft", "energy_above_hull_meV_per_atom": 0, "magnetic_order": "none"}, "notes_on_the_results": {"notes": ["The plasma frequency is 4.06 eV along b, 3.16 along c and 3.07 along a, with a root mean square of 3.46.", "The resistivity times λ is 17.0 × 10⁻¹⁶ Ω m² along b, 27.5 along c and 29.3 along a, with a harmonic mean of 23.2."]}, "run_times": {"this_property": ["r²SCAN single point with band energies (7 atoms, 7×7×7 k-mesh, bands at 125 k-points): 12 s on 4 vCPUs (AMD EPYC).", "r²SCAN single point with band energies, 2 runs (7 atoms, 7×7×7 k-mesh): 5 s (bands at 280 k-points) and 9 s (bands at 320 k-points) on 16 vCPUs (AMD EPYC).", "BoltzTraP2, band interpolation and Boltzmann transport, 2 runs (7 atoms, 3 bands): 4 s (125 irreducible k-points) and 5 s (280 irreducible k-points) on 4 vCPUs (Intel Xeon).", "Together these used 5.1 vCPU-minutes."]}}